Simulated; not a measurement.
{"formula": "CoCr2GeO6", "space_group": "R3", "property": "magnetic ordering temperature, exchange couplings and magnons", "method": {"name": "r²SCAN linear response, with a classical Monte Carlo", "program": "The DFT code and UppASD 6.0.2"}, "notes": ["The spins are turned slightly, with all the electrons free to relax, and the energy is mapped on E = −Σ J e·e over pairs of unit vectors, so a positive J favours parallel spins.", "In a ferrimagnet the Curie–Weiss temperature describes only the susceptibility far above the transition, and says little about the transition itself.", "The response leaves out the U with which the crystal was relaxed.", "The Curie–Weiss temperature is much rougher than an ordering temperature, and can have the wrong sign where couplings compete.", "A coupling's neighbours are the number of such pairs that an atom of its first site has, on average.", "With the same couplings, quantum spins S would have mean-field and Curie–Weiss temperatures (S + 1)/S times as large as these classical ones.", "An element's sites are numbered as they come in the structure.", "The remaining notes are on the crystal's structure and ground state.", "In our tests on oxides, the gap in r²SCAN with a U missed measured ones by 0.5 eV on average, and was about as often too wide as too narrow.", "r²SCAN+U can choose the wrong magnetic order, or give one to a crystal that really has none."], "structure": {"cell": {"a": 5.001, "c": 13.558}, "sites": [["Co", "3a", 0, 0, 0], ["Cr", "3a", 0, 0, 0.2075], ["Cr", "3a", 0, 0, 0.7106], ["Ge", "3a", 0, 0, 0.5111], ["O", "9b", 0.0087, 0.354, 0.7823], ["O", "9b", 0.0503, 0.682, 0.2751]], "relaxed_in": "r²SCAN+U (U = 2.3 eV on Co and 1 eV on Cr)", "starting_structure": "a calculated one from the Alexandria database"}, "values": {"curie_temperature_K": 140, "mean_field_temperature_K": 212, "curie_weiss_temperature_K": -113, "model_keeps_the_order": true, "magnon_bandwidth_meV": 45, "spin_wave_stiffness_meV_Å2": 158, "exchange_stiffness_pJ_per_m": 1.9, "mean_spins_with_what_they_induce_μB": {"Co": 2.93, "Cr1": 2.94, "Cr2": 2.99}, "chief_couplings": [{"pair": "Co–Cr1", "distance_Å": 2.81, "neighbours": 1, "spins": "opposed", "J_meV": -15.2}, {"pair": "Co–Cr1", "distance_Å": 3.35, "neighbours": 3, "spins": "opposed", "J_meV": -12.6}, {"pair": "Co–Cr2", "distance_Å": 2.95, "neighbours": 3, "spins": "opposed", "J_meV": -0.34}, {"pair": "Co–Cr2", "distance_Å": 3.92, "neighbours": 1, "spins": "opposed", "J_meV": -0.19}, {"pair": "Cr1–Cr2", "distance_Å": 3.64, "neighbours": 3, "spins": "parallel", "J_meV": 1.8}, {"pair": "Cr1–Cr2", "distance_Å": 3.69, "neighbours": 3, "spins": "parallel", "J_meV": 3.6}, {"pair": "Cr1–Cr1", "distance_Å": 5.0, "neighbours": 6, "spins": "parallel", "J_meV": -0.6}]}, "ground_state": {"method": "r²SCAN+U", "program": "dft", "energy_above_hull_meV_per_atom": 51, "magnetic_order": "ferrimagnetic"}, "notes_on_the_results": {"notes": ["In this calculation it is an insulator.", "All of one atom's couplings add up to: Co +57.1, Cr1 +65.6, Cr2 +15.1 meV. In such a sum each counts as positive where it favours this order. The model fades them out between 7 and 14 Å, and each sum is of the faded ones, though the chief couplings are given whole. In the model, parallel spins lie 38 meV per spin above this order, with the structure held.", "In the model this order is stable against every small turn, so no spiral, canting or other order lies lower.", "The magnons are from linear spin-wave theory without anisotropy. Their stiffness is the geometric mean of three principal values that run from 140 to 200 meV Å².", "The response is on a k-mesh of 216 points, with a smearing of 0.05 eV.", "For Cr, Mn, Fe and Ni, r²SCAN's couplings are usually too strong (judging by Alaei et al., arXiv:2504.15764). Classical spins order too low, which partly hides that in the temperature."]}, "run_times": {"this_property": ["r²SCAN single point (10 atoms, 196 k-points, spin-polarised, light settings): 29 s on 4 vCPUs (AMD EPYC).", "r²SCAN single point with exchange couplings (10 atoms, 6×6×6 k-mesh, spin-polarised): 6.2 min on 4 vCPUs (Intel Xeon).", "UppASD, classical Heisenberg Monte Carlo temperature scan with the model's ground state and spin waves (3 spins and 543 couplings per cell, supercells of some thousands of spins): 1.9 min on 2 vCPUs (AMD EPYC).", "Together these used 31 vCPU-minutes."]}}